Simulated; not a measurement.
{"formula": "TaNi15Cu4", "space_group": "P4/mmm", "property": "relaxed structure and formation energy", "method": {"name": "r²SCAN", "program": "dft", "known_error": "On magnetic metals in our tests, it missed measured formation enthalpies by 0.08 eV per atom and volumes by 2% on average. Its competing phases and elements may have used any of our builds. Put on one zero, their energies agreed within 0.13 meV per atom in nine of ten, but about one magnetic run in fifty ended in another state."}, "notes": ["A learned potential took the relaxation's first steps, and DFT finished it. No distortion of lower symmetry was looked for, except any that an order of spins or orbitals brings, so the crystal may be unstable against one.", "The values with spin–orbit coupling rest on a further run, with no atom moved and the spins started along c. All the others leave it out.", "The hull is built from a list of measured and predicted phases of these elements, in the same method. Most of those were relaxed by a learned potential and then loosely by DFT, which in a few left the potential's cell as it was.", "In our tests the cohesive energies of 22 transition metals missed by 0.4 eV per atom on average, and a compound carries its elements' errors in proportion.", "The states at the Fermi level are averaged over about 0.1 eV.", "A label such as Ni1 counts that element's sites, in the structure's order.", "The formation energy is relative to bcc Ta, ferromagnetic fcc Ni and fcc Cu.", "Our list of phases has no other structure of this formula, so none was compared.", "r²SCAN can give a metal moments that are too large, or that the real one lacks, and can choose the wrong order."], "caution": "Some of these results are doubtful; see the notes after them.", "structure": {"cell": {"a": 3.545, "c": 17.45}, "sites": [["Ta", "1a", 0, 0, 0], ["Ni", "1c", 0.5, 0.5, 0], ["Ni", "2e", 0, 0.5, 0.5], ["Ni", "2h", 0.5, 0.5, 0.2047], ["Ni", "2h", 0.5, 0.5, 0.4019], ["Ni", "4i", 0, 0.5, 0.1051], ["Ni", "4i", 0, 0.5, 0.3033], ["Cu", "2g", 0, 0, 0.2056], ["Cu", "2g", 0, 0, 0.4016]], "relaxed_in": "r²SCAN", "before_relaxation": {"source": "a calculated one from the Alexandria database", "space_group": "P4/mmm", "cell": {"a": 3.584, "c": 17.638}, "sites": [["Ta", "1a", 0, 0, 0], ["Ni", "1c", 0.5, 0.5, 0], ["Ni", "2e", 0, 0.5, 0.5], ["Ni", "2h", 0.5, 0.5, 0.2042], ["Ni", "2h", 0.5, 0.5, 0.4016], ["Ni", "4i", 0, 0.5, 0.1044], ["Ni", "4i", 0, 0.5, 0.303], ["Cu", "2g", 0, 0, 0.2049], ["Cu", "2g", 0, 0, 0.4015]]}}, "values": {"formation_energy_eV_per_atom": -0.024, "energy_above_hull_meV_per_atom": 44, "cohesive_energy_eV_per_atom": 4.69, "band_gap_eV": 0.0, "states_at_fermi_level_per_eV_per_atom": 0.73, "unenhanced_sommerfeld_coefficient_mJ_per_K2_per_mol_of_atoms": 1.72, "density_g_per_cm3": 9.96, "volume_Å3_per_atom": 10.97, "magnetic_order": "ferromagnetic", "kind_of_order_is_decided_in_this_method": false, "net_moment_μB_per_formula_unit": 6.34, "formation_energy_with_spin_orbit_eV_per_atom": -0.026, "band_gap_with_spin_orbit_eV": 0.0, "states_at_fermi_level_with_spin_orbit_per_eV_per_atom": 0.73, "dimensions_of_bonding": 3, "is_polar": false, "nearest_neighbours_Å": {"Ni–Cu": 2.46, "Ni–Ni": 2.46, "Ta–Ni": 2.51}, "neighbours": {"Ta": "12 Ni (4 at 2.51 and 8 at 2.55 Å) [cuboctahedron]", "Ni1": "4 Ta at 2.51 Å and 8 Ni at 2.55 Å [cuboctahedron]", "Ni2, Ni3 and Ni4": "8 Ni at 2.46 to 2.51 Å and 4 Cu at 2.47 to 2.51 Å [cuboctahedron]", "Ni5": "8 Ni (2 at 2.48, 4 at 2.51 and 2 at 2.55 Å), 2 Cu at 2.49 Å and 2 Ta at 2.55 Å [cuboctahedron]", "Ni6": "4 Cu (2 at 2.46 and 2 at 2.47 Å) and 8 Ni (4 at 2.47 and 4 at 2.51 Å) [cuboctahedron]", "Cu1 and Cu2": "12 Ni at 2.46 to 2.51 Å [cuboctahedron]"}, "shortest_distances_of_other_pairs_Å": {"Cu–Cu": 3.42, "Ta–Ta": 3.55, "Ta–Cu": 3.59}, "lowest_mixture_of_other_formulas": [{"formula": "Ni", "share_of_atoms": 0.6}, {"formula": "TaNi3", "space_group": "I4/mmm", "share_of_atoms": 0.2, "formation_energy_eV_per_atom": -0.341, "structure_is_from": "the Materials Project"}, {"formula": "Cu", "share_of_atoms": 0.2}], "energy_above_that_mixture_meV_per_atom": 44}, "notes_on_the_results": {"notes": ["The relaxed crystal is itself among the listed phases, one from Alexandria.", "The magnetic order is undecided, since the lowest states are too close to rank with confidence."]}, "run_times": {"relaxation_and_ground_state": ["The learned potential PET-OMat, first guess at the structure, which DFT may not use (20 atoms): 10 s on 4 vCPUs (AMD EPYC).", "r²SCAN single point, 7 runs: from 13 s (20 atoms, 50 k-points, spin-polarised) to 2.1 min (40 atoms, 98 k-points, spin-polarised, light settings) on 4 vCPUs, summing to 5.7 min.", "r²SCAN single point, 4 runs (spin-polarised): from 49 s (40 atoms, 98 k-points, light settings) to 3.8 min (40 atoms, 484 k-points) on 16 vCPUs, summing to 6.6 min.", "r²SCAN relaxation (20 atoms, 256 k-points, spin-polarised, 5 steps): 22 s on 16 vCPUs (AMD EPYC).", "r²SCAN single point, 11 runs (spin-polarised, light settings): from 74 s (20 atoms, 144 k-points) to 59 min (40 atoms, 81 k-points) on 4 vCPUs, summing to 2.0 h.", "r²SCAN single point, 13 runs (spin-polarised, light settings): from 55 s (40 atoms, 98 k-points) to 14 min (40 atoms, 81 k-points) on 16 vCPUs, summing to 49 min.", "r²SCAN single point, 5 runs (40 atoms, spin-polarised, light settings): from 19 s to 3.9 min (both of those: 72 k-points) on one H100 GPU, summing to 12 min.", "r²SCAN single point (40 atoms, 72 k-points, spin-polarised, light settings): 24 min on 32 vCPUs (AMD EPYC).", "r²SCAN single point, with its SCF unconverged, 2 runs (spin-polarised, light settings): 10 min (20 atoms, 144 k-points) and 41 min (40 atoms, 72 k-points) on 4 vCPUs.", "r²SCAN single point, with its SCF unconverged (40 atoms, 72 k-points, spin-polarised, light settings): 9.6 min on 16 vCPUs (AMD EPYC).", "r²SCAN single point with band energies (20 atoms, 968 k-points, bands at 130 k-points, spin-polarised): 57 s on 16 vCPUs (AMD EPYC).", "r²SCAN single point with density of states (20 atoms, 98 k-points, 784-point k-mesh for the density of states, spin-polarised): 59 s on 4 vCPUs (Intel Xeon 6975P-C).", "r²SCAN+SOC single point with density of states (20 atoms, 98 k-points, 784-point k-mesh for the density of states): 27 min on 16 vCPUs (Intel Xeon).", "Together these used 50 vCPU-hours and 12 min of an H100."]}}